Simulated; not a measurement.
{"material": "amorphous Si₅₁C₂₅H₁₉O₅ at 1.943 g/cm³", "family": "covalent amorphous films", "design": {"base": "Si", "second": "O", "second_percent": 5, "third": "H", "third_percent": 19, "fourth": "C", "fourth_percent": 25, "packing": 82}, "nominal_atomic_percent": {"C": 25.0, "H": 19.0, "O": 5.0, "Si": 51.0}, "method": "One cell of this glass, which learned potentials quenched from the melt and DFT then relaxed. One cell's values scatter about the glass's. Springs hindered gas molecules from forming while it was hot, and O from bonding to C or H. The density is an input. So fast a quench leaves far more dangling bonds than a real film has, and the composition may really crystallise or unmix. VASP then calculated the cells in r²SCAN+rVV10 at one k-point, without spin. A cell counts as relaxed if no force is over 0.15 eV/Å. A learned potential proposes how the ions follow a strain or a field, and directions in which it slides are pinned. That can leave one cell's modulus a fifth too high. The moduli are Voigt's averages, an upper bound. Neighbours are counted within 0.4 Å of the sum of their covalent radii but not across four-membered rings, and their means are over the atoms other than hydrogen. The mean bond length averages each kind of bond's median, and leaves out bonds to hydrogen. The formation energy is from the elements' crystals and molecules, whose runs had their own cutoff and k-meshes, with no correction. The electrons' responses are plain r²SCAN's. The spectrum is of independent electrons on a finer mesh, with the empty bands raised by HSE06's shift. The index is at 633 nm, from ε∞ in a finite field, with that spectrum's dispersion. A defect's absorption can pull a cell's index below √ε∞.", "check_against_measurements": {"summary": "Against measurements on deposited films, at their measured densities, this method's mean error, and its root-mean-square error in a change, were: Young's modulus 15% high and 31% (9 cases, and 4 with no value); index 31% high and 76% (10 cases, and 7 with no value); dielectric constant κ 4% low and 23% (13 cases, and 1 with no value). Over amorphous materials of all sorts, they were 1% high and 2% for 50 bond lengths, and 1% high and 13% for 53 coordination numbers. The index did no better than predicting no change. No formation energy or thermal conductivity was compared.", "properties": {"Young's modulus": {"bar": "missed, with an error in a change of 31%, against a bar of 22% and 143% for predicting no change", "least_change_taken_as_resolved": "37%"}, "dielectric constant κ": {"bar": "missed, with an error in a change of 23%, against a bar of 15% and 40% for predicting no change", "least_change_taken_as_resolved": "27%"}, "mean bond length": {"bar": "missed, with an error in a change of 2.7% among films, against a bar of 2% and 22% for predicting no change", "least_change_taken_as_resolved": "4%"}, "mean coordination number": {"bar": "missed, with an error in a change of 13% (15% among films), against a bar of 10% and 69% for predicting no change", "least_change_taken_as_resolved": "17%"}}, "failed": {"refractive index": "an error in a change of 76%, against a bar of 3.5% and 18% for predicting no change"}}, "atoms_in_the_cell": {"C": 29, "H": 22, "O": 6, "Si": 59}, "density_g_per_cm3": 1.943, "youngs_modulus_gpa": 86.93, "mean_coordination": 3.745, "mean_bond_length_angstrom": 2.019, "formation_energy_ev_per_atom": -0.003, "pressure_gpa": -4.325, "bulk_modulus_gpa": 43.006, "shear_modulus_gpa": 37.37, "failures": [], "structure_from_the_learned_potential": {"cubic_cell_side_angstrom": 12.198, "positions_angstrom": {"C": [[11.393, 4.936, 11.645], [2.274, 5.953, 11.831], [9.796, 8.958, 9.997], [3.239, 7.368, 5.128], [11.362, 9.343, 9.701], [5.068, 4.827, 5.954], [0.246, 6.326, 9.452], [2.988, 5.652, 7.652], [9.357, 7.795, 4.509], [10.887, 7.525, 7.277], [1.365, 7.074, 2.457], [6.143, 5.396, 8.685], [1.643, 8.415, 7.628], [4.961, 7.047, 11.231], [11.797, 7.626, 0.094], [9.735, 11.847, 9.523], [0.127, 6.976, 5.076], [11.394, 9.356, 2.535], [1.751, 9.48, 4.461], [10.079, 5.216, 5.96], [7.173, 7.617, 9.875], [4.879, 8.081, 7.622], [7.823, 4.816, 4.533], [4.749, 10.247, 5.205], [9.267, 5.736, 9.082], [6.111, 7.596, 4.554], [10.504, 6.244, 2.553], [3.823, 7.991, 2.024], [7.648, 6.961, 6.724]], "H": [[7.715, 9.627, 5.797], [0.66, 1.832, 4.889], [3.536, 0.233, 11.796], [9.739, 1.873, 7.944], [8.98, 2.578, 5.896], [1.634, 11.122, 8.459], [5.344, 3.695, 10.5], [7.074, 10.665, 3.872], [2.652, 12.087, 5.053], [0.4, 4.696, 3.52], [7.371, 4.495, 1.843], [3.372, 5.201, 2.082], [4.43, 0.077, 6.982], [6.161, 9.621, 11.715], [11.227, 3.848, 9.097], [11.4, 1.77, 2.962], [2.413, 4.739, 5.062], [1.546, 1.21, 2.72], [6.671, 7.841, 1.81], [3.924, 10.476, 0.708], [11.532, 11.795, 1.053], [9.319, 10.936, 1.416]], "O": [[0.014, 11.761, 3.931], [2.819, 8.67, 11.462], [9.195, 6.696, 11.809], [11.318, 9.737, 5.349], [1.592, 9.593, 1.238], [0.258, 0.106, 10.188]], "Si": [[0.226, 3.371, 11.863], [12.157, 8.001, 8.551], [4.075, 2.426, 8.179], [11.752, 5.881, 6.489], [0.043, 10.151, 4.031], [1.876, 3.064, 9.306], [9.436, 5.887, 4.24], [6.443, 1.33, 5.273], [6.197, 6.019, 10.477], [9.922, 8.106, 2.733], [10.738, 10.55, 1.21], [0.082, 6.142, 3.376], [2.79, 6.407, 1.45], [6.54, 5.904, 5.38], [12.096, 1.799, 10.082], [0.37, 1.131, 3.616], [6.436, 11.2, 8.536], [3.136, 9.244, 0.769], [5.501, 0.417, 2.109], [5.581, 11.588, 6.299], [8.902, 7.256, 10.224], [5.797, 8.566, 10.711], [4.978, 2.626, 3.062], [4.668, 4.685, 7.866], [9.383, 6.451, 7.333], [1.587, 8.048, 5.739], [2.504, 10.142, 7.754], [0.519, 6.302, 11.313], [11.339, 11.188, 9.774], [4.851, 0.93, 11.942], [4.856, 2.948, 5.76], [10.516, 6.253, 0.566], [6.456, 3.915, 11.528], [5.58, 8.224, 2.749], [7.137, 3.783, 3.131], [4.718, 9.607, 8.771], [10.942, 9.087, 11.53], [3.275, 7.204, 10.797], [9.769, 1.482, 9.385], [7.814, 4.462, 8.506], [10.89, 8.16, 5.541], [2.911, 10.662, 5.409], [4.516, 3.128, 0.493], [8.673, 4.015, 6.118], [0.466, 8.416, 1.55], [7.344, 1.476, 3.112], [5.776, 1.105, 9.605], [5.64, 10.49, 3.493], [4.774, 8.36, 5.698], [1.237, 5.149, 8.217], [3.156, 7.377, 8.332], [8.668, 10.452, 9.441], [10.927, 5.143, 9.765], [2.614, 8.06, 3.482], [2.499, 4.058, 11.584], [6.475, 7.158, 8.144], [3.36, 5.632, 5.783], [7.752, 8.218, 5.334], [7.665, 2.563, 9.935]]}}, "structure_relaxed_by_dft": {"cubic_cell_side_angstrom": 12.198, "positions_angstrom": {"C": [[11.383, 4.903, 11.624], [2.261, 5.946, 11.827], [9.784, 8.923, 9.981], [3.237, 7.375, 5.13], [11.346, 9.307, 9.734], [5.08, 4.825, 5.949], [0.228, 6.315, 9.447], [2.989, 5.62, 7.65], [9.349, 7.815, 4.487], [10.882, 7.538, 7.268], [1.377, 7.079, 2.455], [6.157, 5.388, 8.675], [1.641, 8.406, 7.645], [4.967, 6.977, 11.28], [11.776, 7.603, 0.112], [9.742, 11.804, 9.502], [0.125, 6.985, 5.07], [11.419, 9.361, 2.544], [1.762, 9.496, 4.474], [10.082, 5.236, 5.946], [7.159, 7.623, 9.865], [4.875, 8.069, 7.62], [7.835, 4.833, 4.533], [4.762, 10.26, 5.233], [9.25, 5.717, 9.056], [6.104, 7.618, 4.55], [10.511, 6.237, 2.564], [3.823, 8.027, 2.02], [7.645, 6.976, 6.707]], "H": [[7.704, 9.658, 5.815], [0.72, 1.812, 4.917], [3.472, 0.315, 11.768], [9.768, 1.838, 7.913], [9.025, 2.583, 5.871], [1.663, 11.119, 8.491], [5.404, 3.744, 10.447], [7.082, 10.701, 3.848], [2.643, 12.089, 5.136], [0.447, 4.699, 3.553], [7.278, 4.545, 1.86], [3.415, 5.223, 2.066], [4.431, 0.116, 7.009], [6.107, 9.598, 11.724], [11.205, 3.852, 9.022], [11.449, 1.809, 2.995], [2.421, 4.742, 5.04], [1.583, 1.215, 2.732], [6.66, 7.865, 1.801], [3.892, 10.511, 0.69], [11.647, 11.74, 1.005], [9.384, 11.045, 1.455]], "O": [[0.012, 11.774, 3.925], [2.857, 8.659, 11.446], [9.205, 6.654, 11.784], [11.328, 9.743, 5.342], [1.571, 9.589, 1.192], [0.265, 0.07, 10.201]], "Si": [[0.212, 3.343, 11.855], [12.154, 7.986, 8.551], [4.086, 2.408, 8.202], [11.746, 5.895, 6.479], [0.061, 10.158, 4.025], [1.861, 3.06, 9.326], [9.44, 5.919, 4.238], [6.533, 1.318, 5.397], [6.209, 5.99, 10.471], [9.905, 8.134, 2.685], [10.763, 10.553, 1.22], [0.088, 6.138, 3.375], [2.812, 6.431, 1.438], [6.552, 5.927, 5.382], [12.099, 1.751, 10.082], [0.407, 1.132, 3.635], [6.39, 11.18, 8.57], [3.125, 9.261, 0.754], [5.426, 0.426, 2.14], [5.587, 11.596, 6.342], [8.88, 7.218, 10.214], [5.769, 8.52, 10.732], [4.856, 2.69, 2.998], [4.68, 4.664, 7.857], [9.379, 6.46, 7.316], [1.583, 8.052, 5.746], [2.52, 10.118, 7.792], [0.5, 6.294, 11.306], [11.347, 11.141, 9.8], [4.81, 0.967, 11.934], [4.888, 2.949, 5.636], [10.511, 6.223, 0.57], [6.501, 3.917, 11.51], [5.581, 8.26, 2.745], [7.11, 3.809, 3.144], [4.698, 9.574, 8.814], [10.895, 9.046, 11.563], [3.294, 7.178, 10.801], [9.757, 1.448, 9.357], [7.81, 4.447, 8.473], [10.89, 8.168, 5.525], [2.916, 10.658, 5.452], [4.54, 3.173, 0.495], [8.695, 4.011, 6.101], [0.464, 8.406, 1.552], [7.219, 1.508, 3.175], [5.774, 1.099, 9.627], [5.633, 10.519, 3.52], [4.774, 8.366, 5.711], [1.225, 5.135, 8.216], [3.158, 7.345, 8.334], [8.657, 10.404, 9.416], [10.907, 5.127, 9.744], [2.614, 8.081, 3.481], [2.497, 4.051, 11.602], [6.473, 7.151, 8.133], [3.365, 5.635, 5.777], [7.751, 8.247, 5.327], [7.666, 2.554, 9.913]]}}, "run_times": ["melt and quenches on learned NEPs in LAMMPS, and an anneal on PET-MAD-S 1.6, 6 runs (115 to 117 atoms): 4,020 to 9,848 s each on 4 vCPUs (AMD EPYC, Intel Xeon).", "r²SCAN+rVV10 relaxation in VASP, 6 runs (115 to 117 atoms): 718 to 2,628 s each on 16 vCPUs (AMD EPYC).", "r²SCAN response to a field in VASP, 3 runs (115 to 116 atoms): 2,750 to 3,285 s each on 16 vCPUs (AMD EPYC).", "r²SCAN response to a field in VASP (again, by damped steps, as the Born charges had missed their sum rule), 2 runs (115 to 116 atoms): 4,584 to 5,386 s each on 16 vCPUs (AMD EPYC, Intel Xeon).", "r²SCAN+rVV10 force constants in VASP, 2 runs (115 to 116 atoms): 695 to 1,453 s each on 16 vCPUs (AMD EPYC).", "r²SCAN+rVV10 elastic constants in VASP, 6 runs (115 to 117 atoms): 1,478 to 4,013 s each on 16 vCPUs (AMD EPYC).", "HSE06 levels in VASP, 4 runs (115 to 116 atoms): 114 to 216 s each on 16 vCPUs (AMD EPYC).", "r²SCAN optical spectrum in VASP, 4 runs (115 to 116 atoms): 458 to 956 s each on 16 vCPUs (AMD EPYC).", "r²SCAN response to a field in VASP (again, by damped steps, as the Born charges had missed their sum rule), with no result: 7,881 s on 16 vCPUs (AMD EPYC).", "r²SCAN response to a field in VASP, with no result: 160 s on 16 vCPUs (AMD EPYC)."]}